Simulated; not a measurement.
{"fragment": "AlH2Cl", "formula": "AlH2Cl", "face": "NiAl(110)", "about": "Part of a network of reactions for the thermal atomic layer deposition of NiAl on itself. The slab was cut from the crystal at rev-vdW-DF2's lattice (a = 2.881 Å), and is 6.2 Å thick, with its lowest 50% of atoms held and Al and Ni outermost. In rev-vdW-DF2 it had the lowest surface energy of 8 endings of 5 low-index faces that aren't polar, each in its smallest cell, at chemical potentials midway between those of the film's equilibria with its two neighbouring solids. In rev-vdW-DF2's tests of this slab with Cl, CO and an adatom, a finer k-mesh than the energies' moved an energy of adsorption by up to 0.02 eV (1.2%), a wider cell (where the site was the same) by 0.01 eV (1.1%), and more held layers by 0.04 eV (2.9%), where the percentages are of those energies' mean size.", "method": "Plane-wave PAW DFT. rev-vdW-DF2 made the structures and vibrations, from starts that learned potentials proposed, and r²SCAN+rVV10, optB88-vdW and RPBE are single points on those structures. optB88-vdW is close kin to rev-vdW-DF2, so their agreement shows little, and RPBE has no dispersion, so it binds large fragments too weakly. A star marks what is adsorbed. Each fragment is alone in its cell on a clean face, where a film that grows is crowded and rough. Energies are electronic, with no zero-point energy unless they say so. The slab is Al32Ni32, with its lowest 32 atoms held, in a cell of 0.94 nm² by 22.5 Å, with a dipole correction. Its k-mesh is 2×2 shifted for structures and 3×3 for energies, which are extrapolated from a Gaussian smearing of 0.2 eV. Each energy had a search for lower electronic states. rev-vdW-DF2's also tested for a magnet, and the other methods have spin only where it found one. Free molecules and solids were relaxed in rev-vdW-DF2 too, in cells and meshes of their own, and each method has one cutoff for them and the slab. Atoms count as bonded within 1.22 times the sum of their covalent radii plus 0.1 Å, and hollows of different stacking aren't told apart. Wavenumbers are with the slab held still, so by the reduced mass the stretch of a bond to one of its atoms is too low, by up to about half where that atom is much the lighter.", "search": "The learned potential PET-MAD relaxed 40 starts, which were made by docking it at random sites. It then tried 16 changes to the lowest. Another learned potential relaxed 96 more starts. DFT relaxed 4 of the proposed structures.", "known_errors": ["Against 9 binding energies of H, O and small molecules on Ru, Rh and Ir, derived from measurements, the mean absolute error was 0.33 eV (29% of the mean size) in rev-vdW-DF2, 0.49 (43%) in r²SCAN+rVV10, 0.33 (29%) in optB88-vdW and 0.29 (25%) in RPBE. In rev-vdW-DF2, all of them were too strong. RPBE's error is mostly that of NH₃ and two alkanes, which it binds too weakly or not at all. In rev-vdW-DF2, 7 differences between them of over 0.2 eV (0.61 on average) were 25% off, and 100% had the right sign. So rev-vdW-DF2 missed our pass mark (0.2 eV and 25%, with differences under 50% off and 85% right in sign). Trends between faces are barely tested. No measured case had a halogen, a precursor or a large ligand, or was on Mo or a compound.", "In all 26 whole reactions that were checked against tabulated enthalpies (of metal halides, carbonyls and RuO₄), all four methods put the way from the gaseous precursor to the film too far uphill, by a mean 1.6 to 1.9 eV a molecule (47% to 57% of the mean size). Their spread doesn't show this error, and how it's shared among the steps is unknown.", "A random 75 early fragments were searched again, about three times as hard and from another seed. In rev-vdW-DF2 that found a state over 0.1 eV lower (3% of a mean formation energy) in 6 of them, by at most 0.8 eV. The larger ones among them had had about 50 to 65 starts on PET-MAD, where later ones have 112."], "first_starts_that_became_something_else_on_PET-MAD": {"AlHCl* + H*": 4, "AlCl* + 2 H*": 3}, "adsorption_energy_eV": {"reaction": "AlH2Cl(g) → AlH2Cl*", "rev-vdW-DF2": -1.97, "r²SCAN+rVV10": -2.38, "optB88-vdW": -1.88, "RPBE": -1.42, "range": "0.96 eV, 50% of their mean size (0.50 eV without RPBE)", "signs": "agree"}, "formation_energy_eV": {"reaction": "Al(solid) + HCl(g) + 0.5 H2(g) → AlH2Cl*", "rev-vdW-DF2": -2.16, "r²SCAN+rVV10": -2.48, "optB88-vdW": -2.27, "RPBE": -1.62, "range": "0.86 eV, 40% of their mean size (0.32 eV without RPBE)", "signs": "agree"}, "desorption": {"about": "Whole, by detailed balance with an ideal gas, assuming that every collision sticks with no barrier, on 15 sites a nm². It may react sooner. The adsorbate's atoms vibrate harmonically on a rigid slab, with imaginary modes and those under 50 cm⁻¹ raised to that, which understates the entropy of what is loosely bound.", "°C": [200, 300, 400], "rev-vdW-DF2_zero_point_change_on_adsorbing_eV": 0.06, "free_energy_of_adsorption_at_10_Pa_eV": {"rev-vdW-DF2": [-0.69, -0.44, -0.19], "r²SCAN+rVV10": [-1.1, -0.84, -0.59], "optB88-vdW": [-0.6, -0.35, -0.1], "RPBE": [-0.13, 0.12, 0.37]}, "log10_rate_constant_per_s": {"rev-vdW-DF2": [-3.4, 0.1, 2.5], "r²SCAN+rVV10": [-7.7, -3.4, -0.5], "optB88-vdW": [-2.4, 0.9, 3.2], "RPBE": [2.6, 5.0, 6.7], "range": [10.3, 8.4, 7.2], "range_without_RPBE": [5.3, 4.3, 3.7]}}, "in_rev-vdW-DF2": {"bonded": "Al to 2 Al and 2 Ni; H to 1 Ni; H to 1 Al", "bonds_to_the_slab_Å": {"Al1–Ni(s)": [2.4, 2.45], "Al1–Al(s)": [2.63, 2.95], "H3–Ni(s)": [1.56], "H4–Al(s)": [1.77]}, "own_bonds_Å": {"Al1–Cl2": 2.11, "Al1–H3": 1.86, "Al1–H4": 1.74}, "bader_charge_e": -0.05, "bader_charges_e": {"Al1": 2.02, "Cl2": -0.8, "H3": -0.45, "H4": -0.82}, "work_function_eV": {"clean": 4.89, "with_it": 5.31}, "d_band_centre_of_the_bonded_atoms_when_clean_eV": -1.53, "largest_move_of_a_slab_atom_Å": 0.15, "wavenumbers_cm-1": "49 51 164 187 213 340 540 594 896 1196 1272 1604", "poses_and_their_eV_above_it_on_the_structures_mesh": [["Al to 2 Al and 2 Ni; H to 1 Ni; H to 1 Al", 0.0], ["Al to 2 Al and 2 Ni; H to 1 Ni (×2)", 0.03], ["Al to 2 Al and 2 Ni; H to 1 Ni (×2)", 0.05], ["Al to 2 Al and 2 Ni; Cl to 1 Al; H to 1 Ni", 0.06]], "structure_Å": "Al1 0.00 0.00 1.81; Cl2 -0.72 0.17 3.78; H3 0.94 1.57 1.49; H4 1.47 -0.93 1.83; Al(s) -1.84 1.40 -0.04; Al(s) 1.66 -1.07 0.07; Ni(s) 0.70 1.44 -0.05; Ni(s) -0.96 -0.94 -0.18"}, "run_times": ["a search for a fragment's poses with the learned potential PET-MAD (68 atoms): 168 s on 16 vCPUs (AMD EPYC).", "relaxations with a learned potential, and not DFT (68 atoms): 14 s on one shared H100.", "rev-vdW-DF2 relaxation of a slab, 5 runs (64 to 68 atoms): 23 to 55 s each on 16 vCPUs (AMD EPYC).", "rev-vdW-DF2 single point on a slab, with a search for lower electronic states, 3 runs (64 to 68 atoms): 11 to 172 s each on 16 vCPUs (AMD EPYC).", "r²SCAN+rVV10 single point on a slab, with a search for lower electronic states, 2 runs (64 to 68 atoms): 71 to 137 s each on 16 vCPUs (AMD EPYC).", "optB88-vdW single point on a slab, with a search for lower electronic states, 2 runs (64 to 68 atoms): 18 to 37 s each on 16 vCPUs (AMD EPYC).", "RPBE single point on a slab, with a search for lower electronic states, 2 runs (64 to 68 atoms): 17 to 31 s each on 16 vCPUs (AMD EPYC).", "rev-vdW-DF2 force constants of an adsorbate by finite differences in the DFT code (68 atoms): 160 s on 16 vCPUs (AMD EPYC)."]}